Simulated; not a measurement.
{"formula": "SiO2", "space_group": "C2/c", "property": "band gap", "method": {"name": "HSE06, without phonons or spin–orbit coupling, but for the values that name the coupling", "program": "dft"}, "notes": ["Coordinates of k are in the reciprocal axes of the conventional cell.", "The remaining notes are on the crystal's structure and ground state.", "A real form can lie above another if it is made at high pressure or temperature. DFT can also misrank two forms, as r²SCAN puts rutile above anatase, and hcp Co above bcc."], "caution": "The crystal's structure or ground state is in some doubt; see the notes after the results.", "structure": {"cell": {"a": 13.871, "b": 4.958, "c": 17.311, "beta": 106.3}, "sites": [["Si", "8f", 0.0203, 0.086, 0.0922], ["Si", "8f", 0.0572, 0.4323, 0.8391], ["Si", "8f", 0.2407, 0.2089, 0.1956], ["O", "4a", 0, 0, 0], ["O", "4e", 0, 0.4567, 0.25], ["O", "8f", 0.0005, 0.1658, 0.6446], ["O", "8f", 0.0537, 0.3337, 0.4031], ["O", "8f", 0.1351, 0.1811, 0.1277], ["O", "8f", 0.1724, 0.3631, 0.846], ["O", "8f", 0.2456, 0.0155, 0.2717]], "relaxed_in": "r²SCAN", "starting_structure": "a measured one from the Crystallography Open Database"}, "values": {"band_gap_eV": 7.48, "gap_type": "indirect", "valence_top_at": "zone-boundary point k = (1, 0, 0)", "conduction_bottom_at": "Γ", "least_direct_gap_eV": 7.69, "least_direct_gap_at": "Γ", "band_gap_with_spin_orbit_eV": 7.48}, "measured": ["Measured on SiO2 (α-quartz, P3121): band gap 8.9 eV.", "Measured on SiO2 (amorphous, fused silica): band gap 8.9 eV.", "Measured on SiO2 (phase not stated): band gap 8.95 eV.", "Measured on SiO2 (P42/mnm): optical gap 8.75 eV (single crystal, 290 K, optical absorption threshold)."], "ground_state": {"method": "r²SCAN", "program": "dft", "energy_above_hull_meV_per_atom": 12, "band_gap_eV": 6.4, "magnetic_order": "none"}, "notes_on_the_results": {"notes": ["Spin–orbit coupling doesn't change the gap in r²SCAN on this structure, and so is taken not to change HSE06's.", "The remaining notes are on the crystal's structure and ground state.", "The crystal's relaxation began in space group P2_1/c with 72 atoms in the primitive cell, and ended within 0.03 Å of the higher symmetry of space group C2/c.", "The crystal lies 12 meV per atom above another structure of this formula, a measured one (COD 9005017) in space group P3_221."], "on_the_method": {"known_error": "In our tests on 19 crystals other than halides to which it gave over 6 eV, HSE06 missed the measured gap, mostly an edge of absorption, by 0.65 eV on average, and was usually too narrow."}}, "run_times": {"this_property": ["HSE06 single point with band energies (36 atoms, 12 k-points, bands at 3 k-points): 34 s on 16 vCPUs (Intel Xeon).", "r²SCAN+SOC single point with band energies (36 atoms, 25 k-points, with a search for the band edges over many further k-points): 35 s on 16 vCPUs (Intel Xeon).", "Together these used 18 vCPU-minutes.", "Of these, the runs added for a study of the band edges with spin–orbit coupling (methods run: r²SCAN+SOC) used 9.3 vCPU-minutes.", "A calculation may also rest on runs that weren't added for it."]}}